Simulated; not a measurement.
{"material": "La₀.₅Y₀.₅InO₃/PbSnO₃ on LaInO₃(001)", "family": "junctions of perovskite oxides", "design": {"substrate": "LaInO3", "face": "001", "first": "La0.5Y0.5InO3", "second": "PbSnO3"}, "junction": "La₀.₅Y₀.₅InO₃/PbSnO₃ on LaInO₃(001)", "structure": "perovskite", "substrate": "LaInO₃", "face": "(001)", "method": {"program": "dft", "version": "0.2.0 for most permittivities and relaxations of superlattices", "settings": "PAW at 520 eV. Each layer is relaxed in r²SCAN as a strained bulk crystal. Its band edges are those of a dielectric-dependent hybrid, which is PBE0 with its share of exact exchange set once to the inverse of the layer's electronic permittivity in r²SCAN. r²SCAN adds the shifts from a finer k-mesh and from spin–orbit coupling. The potentials at the atoms of an r²SCAN superlattice line up the two layers, whose middles are held while the interfaces relax, and the barriers are the mean of its two interfaces'."}, "check_against_measurements": {"summary": "The barrier for holes was compared with five measured junctions (Schafranek et al., 2011; Treske et al., 2015; Baniecki et al., 2017; Kim et al., 2019; Hoffmann et al., 2026), which are too few for a verdict. Two of the five are photoemission values that their authors think 0.3 and 0.4 eV too small, and two more junctions were left out since laboratories disagree. Its mean error was 0.58 eV in a value, more than the measured values' mean size of 0.34 eV, and 0.43 eV in a change between two junctions, which beats predicting no change (0.73 eV) only through one of the five. Two barriers calculated as 1.1 eV were measured as 0.16 and 0.30 eV, and one calculated as −0.54 eV as 0.15 eV. HSE06, which hadn't been chosen beforehand, did better on the same five, with 0.37 eV in a value and 0.16 eV in a change. The barrier for electrons did worse than predicting no change, with a mean error of 1.2 eV on six junctions, whose values were derived from valence offsets and gaps, or from tunnelling fits that their authors call underestimates (Kim et al., 2017 and 2019; Cho et al., 2021). Alloys and the gaps are unchecked.", "properties": {"barrier for holes": {"bar": "missed, with too few cases, an error in a change of 0.43 eV, against a bar of 0.35 and 0.73 for predicting no change, and an error in a value of 0.58 eV, against a bar of 0.17", "least_change_taken_as_resolved": "0.75 eV"}}, "failed": {"barrier for electrons": "an error in a change of 0.83 eV, against a bar of 0.13 and 0.27 for predicting no change"}}, "warnings": "An alloy is one small ordered cell, the interfaces are undoped, and the atoms don't vibrate. Whether a layer could be grown, or would relax its strain, separate or take another structure, is untested. Each bulk layer keeps a centre of inversion, so a ferroelectric is calculated unpolarised. The superlattice's free planes can polarise. In five junctions with a titanate, barring their moves in the plane changed the r²SCAN line-up by up to 0.05 eV. Relaxed in the DFT code's r²SCAN, eleven alloys' lattice constants lay from 0.1% below to 0.8% above the interpolated ones, so an alloy's strains can be out by that much. Two B cations in equal amounts are in rock-salt order, whose gap may be far from a random alloy's. The layers share an AO plane at one interface and a BO₂ plane at the other, and the barriers are the mean of the two. Those planes leave no charge even where the cations' valences differ, so any electron gas is left out.", "definitions": "The barrier for electrons is the second layer's conduction edge less the first's, and that for holes is the first's valence edge less the second's. Of the four methods, the last is the result, and the only one that the check against measurements speaks of. The substrate only sets the lattice in the plane. Strain is positive under tension, against a lattice that in an alloy is interpolated linearly between calculated ones.", "barriers_from_the_first_layer_into_the_second_eV": {"r²SCAN": {"electrons": -1.082, "holes": -0.076}, "HSE06": {"electrons": -1.121, "holes": -0.169}, "dielectric-dependent hybrid": {"electrons": -1.249, "holes": -0.415}, "that hybrid with spin–orbit coupling": {"electrons": -1.277, "holes": -0.397}}, "calculated_alignment": "straddling (type I)", "layers": [{"material": "La₀.₅Y₀.₅InO₃", "is_an_ordered_model_of_an_alloy": true, "strains_along_the_cell_vectors_in_the_plane_percent": [1.42, 1.42], "principal_strains_in_the_plane_percent": [1.42, 1.42], "strain_along_the_growth_percent": -1.12, "mean_bonds_A": {"In–O": 2.18}, "mean_B_O_B_angles_degrees": {"in the plane": 142.1, "across the plane": 135.6}, "electronic_permittivity_r2scan": 4.39, "share_of_exact_exchange": 0.228, "orbitals_of_the_edges_r2scan": {"valence": {"O 2p": 0.946, "In 4d": 0.047}, "conduction": {"O 2s": 0.252, "O 2p": 0.155, "In 5s": 0.333, "La 5s": 0.01, "La 6s": 0.142, "Y 4s": 0.006, "Y 5s": 0.098}}, "gap_eV": {"r²SCAN": 3.33, "HSE06": 4.144, "dielectric-dependent hybrid": 4.668, "that hybrid with spin–orbit coupling": 4.668}, "structure_before_relaxing_A": {"symbols": ["O", "O", "O", "O", "O", "O", "O", "O", "O", "O", "O", "O", "In", "In", "In", "In", "La", "Y", "La", "Y"], "cell": [[5.839, 0.0, 0.0], [0.0, 5.839, 0.0], [0.0, 0.0, 8.073201]], "positions": [[1.313775, 1.605725, -0.201821], [4.233275, 1.313775, 0.201821], [1.605725, 4.525225, -0.201821], [4.525225, 4.233275, 0.201821], [0.291963, 0.0, 2.0183], [2.627537, 2.9195, 2.0183], [1.313775, 1.605725, 4.238421], [4.233275, 1.313775, 3.83478], [1.605725, 4.525225, 4.238421], [4.525225, 4.233275, 3.83478], [-0.291963, 0.0, 6.054901], [3.211463, 2.9195, 6.054901], [0.0, 0.0, 0.0], [2.9195, 2.9195, 0.0], [0.0, 0.0, 4.0366], [2.9195, 2.9195, 4.0366], [2.9195, 0.0, 2.0183], [0.0, 2.9195, 2.0183], [2.9195, 0.0, 6.054901], [0.0, 2.9195, 6.054901]]}, "structure_after_relaxing_A": {"symbols": ["O", "O", "O", "O", "O", "O", "O", "O", "O", "O", "O", "O", "In", "In", "In", "In", "La", "Y", "La", "Y"], "cell": [[5.839, 0.0, 0.0], [0.0, 5.839, 0.0], [0.0, 0.0, 8.050614]], "positions": [[1.097205, 1.829619, 7.503336], [4.054745, 1.143091, 0.48579], [1.784255, 4.695909, 7.564824], [4.741795, 4.009381, 0.547278], [0.659525, 0.415564, 2.012653], [2.097197, 3.188089, 2.012653], [1.097205, 1.829619, 4.572585], [4.054745, 1.143091, 3.539517], [1.784255, 4.695909, 4.511097], [4.741795, 4.009381, 3.478029], [5.179475, -0.415564, 6.03796], [3.741803, 2.650911, 6.03796], [0.0, 0.0, 0.0], [2.9195, 2.9195, 0.0], [0.0, 0.0, 4.025307], [2.9195, 2.9195, 4.025307], [2.972176, -0.308445, 2.012653], [-0.088195, 2.6081, 2.012653], [2.866824, 0.308445, 6.03796], [0.088195, 3.2309, 6.03796]]}}, {"material": "PbSnO₃", "is_an_ordered_model_of_an_alloy": false, "strains_along_the_cell_vectors_in_the_plane_percent": [1.39, 1.39], "principal_strains_in_the_plane_percent": [1.39, 1.39], "strain_along_the_growth_percent": -1.54, "mean_bonds_A": {"Sn–O": 2.076}, "mean_B_O_B_angles_degrees": {"in the plane": 161.4, "across the plane": 157.5}, "electronic_permittivity_r2scan": 5.59, "share_of_exact_exchange": 0.179, "orbitals_of_the_edges_r2scan": {"valence": {"O 2p": 0.751, "Pb 6s": 0.243}, "conduction": {"O 2s": 0.12, "O 2p": 0.286, "Sn 5s": 0.548, "Pb 6s": 0.044}}, "gap_eV": {"r²SCAN": 2.172, "HSE06": 2.854, "dielectric-dependent hybrid": 3.004, "that hybrid with spin–orbit coupling": 2.993}, "structure_before_relaxing_A": {"symbols": ["O", "O", "O", "O", "O", "O", "O", "O", "O", "O", "O", "O", "Sn", "Sn", "Sn", "Sn", "Pb", "Pb", "Pb", "Pb"], "cell": [[5.839, 0.0, 0.0], [0.0, 5.839, 0.0], [0.0, 0.0, 8.076867]], "positions": [[1.313775, 1.605725, -0.201933], [4.233275, 1.313775, 0.201933], [1.605725, 4.525225, -0.201933], [4.525225, 4.233275, 0.201933], [0.291934, 0.0, 2.019217], [2.627566, 2.9195, 2.019217], [1.313775, 1.605725, 4.240366], [4.233275, 1.313775, 3.8365], [1.605725, 4.525225, 4.240366], [4.525225, 4.233275, 3.8365], [-0.291934, 0.0, 6.05765], [3.211434, 2.9195, 6.05765], [0.0, 0.0, 0.0], [2.9195, 2.9195, 0.0], [0.0, 0.0, 4.038433], [2.9195, 2.9195, 4.038433], [2.9195, 0.0, 2.019217], [0.0, 2.9195, 2.019217], [2.9195, 0.0, 6.05765], [0.0, 2.9195, 6.05765]]}, "structure_after_relaxing_A": {"symbols": ["O", "O", "O", "O", "O", "O", "O", "O", "O", "O", "O", "O", "Sn", "Sn", "Sn", "Sn", "Pb", "Pb", "Pb", "Pb"], "cell": [[5.839, 0.0, 0.0], [0.0, 5.839, 0.0], [0.0, 0.0, 8.018838]], "positions": [[1.46049, 1.459138, 7.681251], [4.37999, 1.460362, 0.337587], [1.45901, 4.378638, 7.681251], [4.37851, 4.379862, 0.337587], [0.398458, -0.000984, 2.004709], [2.521042, 2.918516, 2.004709], [1.46049, 1.459138, 4.347006], [4.37999, 1.460362, 3.671832], [1.45901, 4.378638, 4.347006], [4.37851, 4.379862, 3.671832], [5.440542, 0.000984, 6.014128], [3.317958, 2.920484, 6.014128], [0.0, 0.0, -0.0], [2.9195, 2.9195, -0.0], [-0.0, 0.0, 4.009419], [2.9195, 2.9195, 4.009419], [3.017337, 0.001976, 2.004709], [-0.097837, 2.921476, 2.004709], [2.821663, -0.001976, 6.014128], [0.097837, 2.917524, 6.014128]]}}], "superlattice": {"thicknesses_A": {"La₀.₅Y₀.₅InO₃": 22.1, "PbSnO₃": 26.1}, "atoms_held": [1, 3, 6, 8, 11, 14, 17, 20, 23, 26, 29, 31, 34, 36, 39, 42, 45, 48, 51, 53, 56, 59, 63, 66, 70, 73, 76, 79, 82, 85, 89, 92, 95, 98, 102, 105, 108, 111, 115, 118], "structure_before_relaxing_A": {"symbols": ["O", "O", "O", "O", "O", "O", "O", "O", "O", "O", "O", "O", "O", "O", "O", "O", "O", "O", "O", "O", "O", "O", "O", "O", "O", "O", "O", "O", "O", "O", "O", "O", "O", "In", "In", "In", "In", "In", "In", "In", "In", "In", "In", "In", "La", "La", "La", "Y", "Y", "Y", "La", "La", "Y", "Y", "Y", "O", "O", "O", "O", "O", "O", "O", "O", "O", "O", "O", "O", "O", "O", "O", "O", "O", "O", "O", "O", "O", "O", "O", "O", "O", "O", "O", "O", "O", "O", "O", "O", "O", "O", "O", "O", "O", "O", "O", "Sn", "Sn", "Sn", "Sn", "Sn", "Sn", "Sn", "Sn", "Sn", "Sn", "Sn", "Sn", "Sn", "Pb", "Pb", "Pb", "Pb", "Pb", "Pb", "Pb", "Pb", "Pb", "Pb", "Pb", "Pb", "Pb"], "cell": [[5.839, 0.0, 0.0], [0.0, 5.839, 0.0], [0.0, 0.0, 48.200412]], "positions": [[1.097205, 1.829619, 47.653134], [1.097205, 1.829619, 7.503336], [1.097205, 1.829619, 15.55395], [4.054745, 1.143091, 8.536404], [4.054745, 1.143091, 16.587018], [1.784255, 4.695909, 47.714622], [1.784255, 4.695909, 7.564824], [1.784255, 4.695909, 15.615438], [4.741795, 4.009381, 8.597892], [4.741795, 4.009381, 16.648506], [0.659525, 0.415564, 2.012653], [0.659525, 0.415564, 10.063267], [0.659525, 0.415564, 18.113881], [2.097197, 3.188089, 2.012653], [2.097197, 3.188089, 10.063267], [2.097197, 3.188089, 18.113881], [1.097205, 1.829619, 4.572585], [1.097205, 1.829619, 12.623199], [1.097205, 1.829619, 20.673813], [4.054745, 1.143091, 3.539517], [4.054745, 1.143091, 11.590131], [4.054745, 1.143091, 19.640745], [1.784255, 4.695909, 4.511097], [1.784255, 4.695909, 12.561711], [1.784255, 4.695909, 20.612325], [4.741795, 4.009381, 3.478029], [4.741795, 4.009381, 11.528643], [4.741795, 4.009381, 19.579257], [5.179475, 5.423436, 6.03796], [5.179475, 5.423436, 14.088574], [3.741803, 2.650911, 6.03796], [3.741803, 2.650911, 14.088574], [3.741803, 2.650911, 22.139188], [0.0, 0.0, 0.0], [0.0, 0.0, 8.050614], [0.0, 0.0, 16.101228], [2.9195, 2.9195, 8.050614], [2.9195, 2.9195, 16.101228], [0.0, 0.0, 4.025307], [0.0, 0.0, 12.075921], [0.0, 0.0, 20.126535], [2.9195, 2.9195, 4.025307], [2.9195, 2.9195, 12.075921], [2.9195, 2.9195, 20.126535], [2.972176, 5.530555, 2.012653], [2.972176, 5.530555, 10.063267], [2.972176, 5.530555, 18.113881], [5.750805, 2.6081, 2.012653], [5.750805, 2.6081, 10.063267], [5.750805, 2.6081, 18.113881], [2.866824, 0.308445, 6.03796], [2.866824, 0.308445, 14.088574], [0.088195, 3.2309, 6.03796], [0.088195, 3.2309, 14.088574], [0.088195, 3.2309, 22.139188], [1.46049, 1.459138, 23.806311], [1.46049, 1.459138, 31.825149], [1.46049, 1.459138, 39.843987], [4.37999, 1.460362, 24.481485], [4.37999, 1.460362, 32.500323], [4.37999, 1.460362, 40.519161], [4.37999, 1.460362, 0.337587], [1.45901, 4.378638, 23.806311], [1.45901, 4.378638, 31.825149], [1.45901, 4.378638, 39.843987], [4.37851, 4.379862, 24.481485], [4.37851, 4.379862, 32.500323], [4.37851, 4.379862, 40.519161], [4.37851, 4.379862, 0.337587], [0.398458, 5.838016, 26.148607], [0.398458, 5.838016, 34.167445], [0.398458, 5.838016, 42.186283], [2.521042, 2.918516, 26.148607], [2.521042, 2.918516, 34.167445], [2.521042, 2.918516, 42.186283], [1.46049, 1.459138, 28.490904], [1.46049, 1.459138, 36.509742], [1.46049, 1.459138, 44.52858], [4.37999, 1.460362, 27.81573], [4.37999, 1.460362, 35.834568], [4.37999, 1.460362, 43.853406], [1.45901, 4.378638, 28.490904], [1.45901, 4.378638, 36.509742], [1.45901, 4.378638, 44.52858], [4.37851, 4.379862, 27.81573], [4.37851, 4.379862, 35.834568], [4.37851, 4.379862, 43.853406], [5.440542, 0.000984, 22.139188], [5.440542, 0.000984, 30.158026], [5.440542, 0.000984, 38.176864], [5.440542, 0.000984, 46.195702], [3.317958, 2.920484, 30.158026], [3.317958, 2.920484, 38.176864], [3.317958, 2.920484, 46.195702], [0.0, 0.0, 24.143898], [0.0, 0.0, 32.162736], [0.0, 0.0, 40.181574], [2.9195, 2.9195, 24.143898], [2.9195, 2.9195, 32.162736], [2.9195, 2.9195, 40.181574], [2.9195, 2.9195, 0.0], [0.0, 0.0, 28.153317], [0.0, 0.0, 36.172155], [0.0, 0.0, 44.190993], [2.9195, 2.9195, 28.153317], [2.9195, 2.9195, 36.172155], [2.9195, 2.9195, 44.190993], [3.017337, 0.001976, 26.148607], [3.017337, 0.001976, 34.167445], [3.017337, 0.001976, 42.186283], [5.741163, 2.921476, 26.148607], [5.741163, 2.921476, 34.167445], [5.741163, 2.921476, 42.186283], [2.821663, 5.837024, 22.139188], [2.821663, 5.837024, 30.158026], [2.821663, 5.837024, 38.176864], [2.821663, 5.837024, 46.195702], [0.097837, 2.917524, 30.158026], [0.097837, 2.917524, 38.176864], [0.097837, 2.917524, 46.195702]]}, "structure_after_relaxing_A": {"symbols": ["O", "O", "O", "O", "O", "O", "O", "O", "O", "O", "O", "O", "O", "O", "O", "O", "O", "O", "O", "O", "O", "O", "O", "O", "O", "O", "O", "O", "O", "O", "O", "O", "O", "In", "In", "In", "In", "In", "In", "In", "In", "In", "In", "In", "La", "La", "La", "Y", "Y", "Y", "La", "La", "Y", "Y", "Y", "O", "O", "O", "O", "O", "O", "O", "O", "O", "O", "O", "O", "O", "O", "O", "O", "O", "O", "O", "O", "O", "O", "O", "O", "O", "O", "O", "O", "O", "O", "O", "O", "O", "O", "O", "O", "O", "O", "O", "Sn", "Sn", "Sn", "Sn", "Sn", "Sn", "Sn", "Sn", "Sn", "Sn", "Sn", "Sn", "Sn", "Pb", "Pb", "Pb", "Pb", "Pb", "Pb", "Pb", "Pb", "Pb", "Pb", "Pb", "Pb", "Pb"], "cell": [[5.839, 0.0, 0.0], [0.0, 5.839, 0.0], [0.0, 0.0, 48.200412]], "positions": [[1.125768, 1.874596, 48.039807], [1.097205, 1.829619, 7.503336], [1.086169, 1.826273, 15.540375], [4.054745, 1.143091, 8.536404], [3.983868, 1.086349, 16.52243], [1.878699, 4.740133, 48.01647], [1.784255, 4.695909, 7.564824], [1.760239, 4.682661, 15.613224], [4.741795, 4.009381, 8.597892], [4.711183, 4.016881, 16.740936], [0.588738, 0.361885, 2.053889], [0.659525, 0.415564, 10.063267], [0.648108, 0.43198, 18.104851], [2.168127, 3.143835, 2.02957], [2.097197, 3.188089, 10.063267], [2.101928, 3.199904, 18.122612], [1.118183, 1.828665, 4.572759], [1.097205, 1.829619, 12.623199], [0.958649, 1.943469, 20.55124], [4.059072, 1.136072, 3.585547], [4.054745, 1.143091, 11.590131], [4.086249, 1.228882, 19.565024], [1.827362, 4.717317, 4.478955], [1.784255, 4.695909, 12.561711], [1.705126, 4.665215, 20.58323], [4.780418, 3.981197, 3.498634], [4.741795, 4.009381, 11.528643], [4.728797, 4.042884, 19.742595], [5.184259, 5.410648, 6.048993], [5.179475, 5.423436, 14.088574], [3.752763, 2.648426, 6.055965], [3.741803, 2.650911, 14.088574], [3.623106, 2.893539, 22.20239], [0.009925, -0.070359, 0.031113], [0.0, 0.0, 8.050614], [-0.015757, 0.009926, 16.102103], [2.9195, 2.9195, 8.050614], [2.90942, 2.912932, 16.107086], [-0.004806, -0.015189, 4.056953], [0.0, 0.0, 12.075921], [-0.01368, 0.058942, 20.11797], [2.953275, 2.929066, 4.051831], [2.9195, 2.9195, 12.075921], [2.871621, 2.881625, 20.147376], [2.944103, 5.5838, 2.04612], [2.972176, 5.530555, 10.063267], [2.956876, 5.529776, 18.108808], [5.751633, 2.568525, 1.995976], [5.750805, 2.6081, 10.063267], [5.75536, 2.638671, 18.218513], [2.868847, 0.314038, 6.047581], [2.866824, 0.308445, 14.088574], [0.091175, 3.218528, 6.039775], [0.088195, 3.2309, 14.088574], [0.037387, 3.300833, 22.03737], [1.15604, 1.743925, 23.672698], [1.46049, 1.459138, 31.825149], [1.464209, 1.464773, 39.852927], [4.19928, 1.33527, 24.531371], [4.37999, 1.460362, 32.500323], [4.428137, 1.525035, 40.488739], [4.135504, 1.359746, 0.560019], [1.505902, 4.460344, 23.674721], [1.45901, 4.378638, 31.825149], [1.454358, 4.387218, 39.847952], [4.485195, 4.270913, 24.502477], [4.37851, 4.379862, 32.500323], [4.331375, 4.441883, 40.488933], [4.571585, 4.09551, 0.577489], [0.402257, 5.818155, 26.118163], [0.398458, 5.838016, 34.167445], [0.359838, 5.98993, 42.179954], [2.485267, 2.939897, 26.119626], [2.521042, 2.918516, 34.167445], [2.555514, 3.083354, 42.18017], [1.439294, 1.46595, 28.476423], [1.46049, 1.459138, 36.509742], [1.39474, 1.556171, 44.467061], [4.307932, 1.394082, 27.818517], [4.37999, 1.460362, 35.834568], [4.397034, 1.521501, 43.866085], [1.463469, 4.385838, 28.47136], [1.45901, 4.378638, 36.509742], [1.537731, 4.487016, 44.472175], [4.412399, 4.338688, 27.813697], [4.37851, 4.379862, 35.834568], [4.337506, 4.441197, 43.901259], [5.321475, -0.290346, 22.189546], [5.446355, -0.07241, 30.151646], [5.440542, 0.000984, 38.176864], [5.470669, 0.237959, 46.172303], [3.301871, 2.848578, 30.147398], [3.317958, 2.920484, 38.176864], [3.269831, 3.057955, 46.226362], [-0.040276, 0.071915, 24.130184], [0.0, 0.0, 32.162736], [-0.008112, -0.006817, 40.172884], [2.904783, 2.928531, 24.112613], [2.9195, 2.9195, 32.162736], [2.923134, 2.9135, 40.174965], [2.87046, 2.919155, 0.056669], [-0.001068, 0.011872, 28.141921], [0.0, 0.0, 36.172155], [-0.003544, -0.014562, 44.182599], [2.908263, 2.921335, 28.135676], [2.9195, 2.9195, 36.172155], [2.912629, 2.910371, 44.193442], [3.023541, -0.026827, 26.192486], [3.017337, 0.001976, 34.167445], [2.987632, -0.178425, 42.186485], [5.744573, 2.962946, 26.121299], [5.741163, 2.921476, 34.167445], [5.750855, 2.742558, 42.186414], [2.839181, 5.922793, 22.134719], [2.8275, 5.936304, 30.155074], [2.821663, 5.837024, 38.176864], [2.878045, 5.694116, 46.117013], [0.097694, 3.01735, 30.157271], [0.097837, 2.917524, 38.176864], [0.021403, 2.699206, 46.16397]]}}, "run_times": ["r²SCAN relaxation of a strained layer in the DFT code, 4 runs (20 atoms): 46 to 72 s each on 16 vCPUs (AMD EPYC, Intel Xeon).", "r²SCAN bands and permittivity of a strained layer in the DFT code, 2 runs (20 atoms): 107 to 136 s each on 16 vCPUs (Intel Xeon).", "r²SCAN, HSE06, dielectric-dependent hybrid and spin–orbit levels of a strained layer in the DFT code, 2 runs (20 atoms): 187 to 228 s each on 16 vCPUs (Intel Xeon).", "r²SCAN relaxation of the superlattice (120 atoms): 284 s on 16 vCPUs (Intel Xeon)."]}